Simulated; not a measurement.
{"formula": "AuAsTe", "space_group": "Pca2_1", "property": "effective masses", "method": {"name": "r²SCAN+rVV10 without spin–orbit coupling or phonons, as the bare bands' conductivity masses, averaged over each edge's carriers at 300 K", "program": "The DFT code and BoltzTraP2 26.3.1", "known_error": "In our tests against HSE06 with spin–orbit coupling, r²SCAN's mean masses were 8% off for the electrons of 12 semiconductors and 13% off for the holes of nine, which were mostly too light."}, "notes": ["The layers lie in the bc plane.", "A carrier's mass is the harmonic mean over directions.", "The distance to the next band is the least at one k-point, among the states within 0.1 eV of the edge.", "Spin–orbit coupling on its heavy atoms can change the masses markedly.", "Coordinates of k are in the reciprocal axes of the conventional cell.", "The remaining notes are on the crystal's structure and ground state.", "Without spin–orbit coupling, a narrow gap in r²SCAN+rVV10 of a compound of Sb, Te, Hg or Tl can be too wide as well as too narrow."], "structure": {"cell": {"a": 8.308, "b": 6.221, "c": 6.029}, "sites": [["Au", "4a", 0.0042, 0.2318, 0], ["As", "4a", 0.103, 0.1261, 0.3799], ["Te", "4a", 0.1007, 0.636, 0.0986]], "relaxed_in": "r²SCAN+rVV10", "starting_structure": "a calculated one from the Alexandria database"}, "values": {"electron_mass_mₑ": 0.27, "electron_masses_by_direction_mₑ": {"along c": 0.22, "along b": 0.29, "along a": 0.35}, "electron_mass_within_layers_mₑ": 0.25, "electron_density_of_states_mass_mₑ": 0.63, "effective_density_of_conduction_states_at_300_K_per_cm3": 1.3e+19, "conduction_bottom_at": "near k = (0, 0.43, 0.35)", "distance_to_the_next_conduction_band_eV": 0.13, "hole_mass_mₑ": 0.36, "hole_masses_by_direction_mₑ": {"along b": 0.27, "along a": 0.36, "along c": 0.58}, "hole_mass_within_layers_mₑ": 0.37, "hole_density_of_states_mass_mₑ": 0.84, "effective_density_of_valence_states_at_300_K_per_cm3": 1.9e+19, "valence_top_at": "near k = (0, 0.31, 0)", "distance_to_the_next_valence_band_eV": 0.25}, "ground_state": {"method": "r²SCAN+rVV10", "program": "dft", "energy_above_hull_meV_per_atom": 33, "magnetic_order": "none"}, "run_times": {"this_property": ["r²SCAN+rVV10 single point with band energies, 6 runs (12 atoms, 72 k-points): from 17 s (bands at 45 k-points) to 45 s (bands at 320 k-points) on 16 vCPUs (AMD EPYC), summing to 3.4 min.", "r²SCAN+rVV10 single point with band energies (12 atoms, 72 k-points, bands at 2 k-points): 21 s on 4 vCPUs (AMD EPYC).", "BoltzTraP2, band interpolation and Boltzmann transport (12 atoms, 8 bands, 772 irreducible k-points): 21 s on 4 vCPUs (AMD EPYC).", "Together these used 57 vCPU-minutes."]}}